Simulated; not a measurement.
{"formula": "AgZnGaSe3", "space_group": "Cm", "property": "Seebeck coefficient against doping and temperature", "of": {"carriers": "holes"}, "method": {"name": "Boltzmann equation at a constant relaxation time, on r²SCAN's bands with spin–orbit coupling and without rVV10", "program": "The DFT code and BoltzTraP2 26.3.1", "known_error": "In our tests on 18 doped crystals with gaps under 1 eV in r²SCAN, it missed 76 measured coefficients by 24 μV/K in the median, and nine in ten by under 100."}, "notes": ["BoltzTraP2 interpolated the bands from 481 k-points that symmetry leaves distinct, and misses further points near the edges by about 1 meV.", "Each mass is that of one parabolic band with as many holes and the same conductivity or Seebeck coefficient. Those are of the holes alone, and count the undoped crystal's own among them.", "While one sign of carrier conducts, the coefficient depends on how the relaxation time changes with energy, and not on its length. The second set of values has scattering in proportion to the density of states, which in doped crystals missed measurements by more, nearly always falling short, and sometimes had the wrong sign.", "The highest power factor is sought among the dopings of 10¹⁷ to 10²¹ per cm³ that give the coefficient the carriers' own sign, and leave the Fermi level within 0.5 eV of the gap.", "Doping only moves the Fermi level in the static crystal's bands, which is crude at 10²¹ per cm³. Phonon drag and polarons are left out, and whether the crystal can be so doped or so heated isn't calculated.", "The remaining notes are on the crystal's structure and ground state.", "r²SCAN+rVV10 puts Cu's and Ag's filled d levels too high, so such a compound's gap is typically 0.6 to 1.1 eV too narrow, and can close."], "caution": "Some of these results are doubtful; see the notes after them.", "values": {"net_doping_per_cm3": [1e+18, 1e+19, 1e+20, 1e+21], "seebeck_coefficient_microvolt_per_K": {"300 K": [578, 380, 184, 34], "600 K": [586, 442, 245, 68], "900 K": [-82, 420, 281, 95]}, "seebeck_coefficient_with_scattering_by_density_of_states_microvolt_per_K": {"300 K": [548, 351, 164, 12], "600 K": [-285, 388, 220, 41], "900 K": [-328, -243, 230, 71]}, "seebeck_coefficient_by_axis_microvolt_per_K": {"best conducting": {"300 K": [578, 380, 184, 36], "600 K": [616, 443, 246, 72], "900 K": [109, 453, 284, 99]}, "second": {"300 K": [579, 381, 184, 23], "600 K": [510, 434, 237, 41], "900 K": [-265, 326, 262, 60]}, "third": {"300 K": [564, 367, 178, 23], "600 K": [77, 426, 238, 45], "900 K": [-366, -50, 264, 92]}}, "conductivity_over_relaxation_time_1e18_per_ohm_m_s": {"300 K": [0.038, 0.38, 3.8, 31], "600 K": [0.038, 0.36, 3.6, 29], "900 K": [0.17, 0.35, 3.2, 27]}, "conductivity_over_relaxation_time_by_axis_1e18_per_ohm_m_s": {"best conducting": {"300 K": [0.098, 0.98, 9.9, 80], "600 K": [0.095, 0.93, 9.2, 76], "900 K": [0.28, 0.88, 8.4, 71]}, "second": {"300 K": [0.014, 0.14, 1.5, 11], "600 K": [0.015, 0.13, 1.3, 9.3], "900 K": [0.13, 0.13, 1.1, 7.9]}, "third": {"300 K": [0.0022, 0.021, 0.2, 1.6], "600 K": [0.0032, 0.019, 0.19, 1.4], "900 K": [0.11, 0.034, 0.16, 1.2]}}, "undoped_seebeck_coefficient_microvolt_per_K": {"600 K": -319, "900 K": -211}, "undoped_seebeck_coefficient_with_scattering_by_density_of_states_microvolt_per_K": {"600 K": -451, "900 K": -294}, "undoped_seebeck_coefficient_by_axis_microvolt_per_K": {"best conducting": {"600 K": -152, "900 K": -81}, "second": {"600 K": -446, "900 K": -313}, "third": {"600 K": -488, "900 K": -342}}, "undoped_conductivity_over_relaxation_time_1e18_per_ohm_m_s": {"600 K": 0.021, "900 K": 0.22}, "undoped_conductivity_over_relaxation_time_by_axis_1e18_per_ohm_m_s": {"best conducting": {"600 K": 0.029, "900 K": 0.31}, "second": {"600 K": 0.018, "900 K": 0.19}, "third": {"600 K": 0.016, "900 K": 0.16}}, "undoped_carriers_of_each_sign_per_cm3": {"600 K": 8.3e+16, "900 K": 1e+18}, "fermi_level_below_the_valence_band_top_eV": {"300 K": [-0.11, -0.05, 0.02, 0.2], "600 K": [-0.27, -0.15, -0.02, 0.19], "900 K": [-0.41, -0.27, -0.08, 0.18]}, "conductivity_mass_in_electron_masses": {"300 K": [0.74, 0.74, 0.73, 0.92], "600 K": [0.78, 0.78, 0.79, 0.98], "900 K": [0.86, 0.86, 0.87, 1.1]}, "seebeck_mass_in_electron_masses": {"300 K": [1.9, 1.9, 1.8, 1.1], "600 K": [1.6, 1.6, 1.5, 1.2], "900 K": [1.4, 1.4, 1.4, 1.1]}, "highest_power_factor_over_relaxation_time_1e10_W_per_m_K2_s": {"300 K": 13, "600 K": 24, "900 K": 33}, "doping_at_that_power_factor_per_cm3": {"300 K": 1e+20, "600 K": 2e+20, "900 K": 3e+20}, "seebeck_coefficient_at_that_power_factor_microvolt_per_K": {"300 K": 165, "600 K": 174, "900 K": 178}, "gap_of_these_bands_eV": 0.58}, "structure": {"cell": {"a": 13.524, "b": 3.984, "c": 5.9, "beta": 116.03}, "sites": [["Ag", "2a", 0, 0, 0], ["Zn", "2a", 0.3318, 0, 0.345], ["Ga", "2a", 0.6635, 0, 0.6589], ["Se", "2a", 0.1752, 0, 0.9169], ["Se", "2a", 0.4972, 0, 0.2873], ["Se", "2a", 0.8212, 0, 0.5713]], "relaxed_in": "r²SCAN+rVV10", "starting_structure": "a calculated one, made by putting other elements into a structure from the Materials Project or the Crystallography Open Database and relaxing it with the learned potential PET-OMat"}, "ground_state": {"method": "r²SCAN+rVV10", "program": "dft", "energy_above_hull_meV_per_atom": 21, "magnetic_order": "none"}, "notes_on_the_results": {"notes": ["The undoped crystal's own electrons and holes change the coefficient by 10 μV/K or more up to 10¹⁸ per cm³ at 600 K and up to 10¹⁹ at 900 K, and the second set's often at heavier doping and lower temperature too. Those values, of which some even have their sign reversed, hang on the gap, and on giving electrons and holes the same relaxation time. r²SCAN usually makes a gap too narrow. HSE06 gives these bands a gap of 1.14 eV.", "The bands have a gap of 0.58 eV, against a gap of 0.58 eV without spin–orbit coupling.", "Within 0.3 eV of their top, the valence bands have maxima at the zone-boundary point k = (1, 0, 0) (one valley). Here k is in the reciprocal axes of the conventional cell. Valleys with a barrier of under 15 meV between them count as one.", "The undoped values hang on the gap, and the coefficient above all on the assumption that electrons and holes have the same relaxation time. At 600 K they hold only for a perfect crystal, since a real one's defects can outnumber so few carriers. At 300 K the gap is too wide for the sums to give them.", "The values without an axis are for grains of all orientations side by side. In so low a symmetry the axes are the conductivity's principal ones, which are found anew at each doping and temperature. It can conduct under 5% as well along the third as it does at best, so the coefficient there is of little use, and a few carriers of the other sign can set it."]}, "run_times": {"this_property": ["r²SCAN single point, 2 runs (6 atoms): 28 s (64 k-points) and 31 s (315 k-points) on 4 vCPUs (Intel Xeon).", "r²SCAN single point with band energies, 2 runs (6 atoms, 160 k-points): 16 s (bands at 10 k-points) and 19 s (bands at 283 k-points) on 4 vCPUs.", "r²SCAN+SOC single point with band energies, 3 runs (6 atoms, 135 k-points): from 23 s (bands at 88 k-points) to 51 s (bands at 254 k-points) on 16 vCPUs (AMD EPYC), summing to 1.9 min.", "BoltzTraP2, band interpolation and Boltzmann transport (6 atoms, 8 bands, 481 irreducible k-points): 8 s on 4 vCPUs (Intel Xeon).", "BoltzTraP2, band interpolation and search for valleys (6 atoms, 8 bands, 481 irreducible k-points): 6 s on 4 vCPUs (Intel Xeon).", "Together these used 37 vCPU-minutes."]}}